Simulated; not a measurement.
{"property": "binding energies and charge levels of a defect pair", "host": "diamond", "formula": "C", "space_group": "Fd-3m", "defect": "Be on a site of C next to N on a site of C", "symbol": "Be_C–N_C", "method": "The defects' values and the gaps are calculated by DFT, and not measured. The main ones are the hybrid HSE06's, with r²SCAN's beside them where those were obtained. The program is the DFT code, a plane-wave PAW code, at 420 eV, with one mean-value k-point in each supercell. In every functional the cell is held at r²SCAN's lattice, and the host's sites and the distances between them are r²SCAN's. At each charge r²SCAN relaxed many starts in the small cell (sites, bonds made or broken, spins and random moves), and the best of those in the main cell. HSE06 then relaxed the best few at the charges that might be stable, with further starts where a carrier might settle on one atom. In the main cell the lowest states' energies add r²SCAN's change from that k-point to a 2×2×2 mesh. Charged cells have Kumagai and Oba's correction (Phys. Rev. B 89, 195205), by our own code, with the static permittivity. Band edges are the perfect crystal's in the same functional, a hybrid's from a coarse mesh plus r²SCAN's change to a fine one, and they aren't shifted to the measured gap. As a check of the size, r²SCAN's lowest structures were relaxed again in the large cell. There is no spin–orbit coupling, dispersion term or vibrational energy. Each run's spin is collinear and fixed. Open shells with no net spin were tried only on dangling bonds in a covalent crystal, or where some moments had turned over by themselves. Holes on separate anions were mostly tried only with parallel spins, so their net spin is undecided.", "known_error": "Against 60 measured levels of pairs, most of them in Si and none a deep one in an oxide, this method's HSE06 missed by 0.09 eV on average and by at most 0.42, so close levels or spins may be in the wrong order, and 14 of the 60 came out metastable or at or beyond a band's edge. Against 18 measured binding energies HSE06 missed by 0.21 eV on average and by at most 0.74, nearly always binding too strongly. Other functionals' values weren't checked against measurements. Levels in wide-gap oxides and nitrides are probably less sure, since they move with the share of exact exchange. The large cell moved about 95% of r²SCAN's levels and bindings by 0.09 eV or less, though it tends to move a layered host's further. Searching 61 defects again, with three times the random moves, found a lower state in HSE06 for 5 of them, by 0.2 to 0.5 eV, and at 7 of 183 stable charges.", "definitions": "The two parts are nearest neighbours of their kinds of site, and an interstitial lies beside its partner or on an atom beside it. A binding energy is the separate parts' energy less the pair's, so it's positive where they attract. At a fixed charge the parts share it in the cheapest way that their counted states allow, which may leave a hole (h⁺) or an electron (e⁻) to the crystal. At a given Fermi level each has its own stable charge, and electrons come and go at that level. A neutral defect is the lowest of its neutral state and its charged ones with their carriers given to the crystal, at the band's edge or self-trapped. Each charge has the lowest sites, shape and spin that were found for it, so a level may join states on unlike sites. Levels are thermodynamic. Stable charges, structures and unlabelled values are HSE06's. A level at or just beyond an edge is of a localised state, and may lie inside the real gap, above all where HSE06's is too narrow. Another functional's values are for the same charges, from its own valence band, and may lie outside its own gap. They're left out where no such state was obtained in it, or its lowest isn't counted. A state isn't counted if a carrier has over 30% of its weight spread on the far half of the atoms, so shallow, hydrogen-like levels are missing, and such a donor or acceptor shows as charged across the gap. Nor is one in which the host breaks down at an extreme charge, by joining its anions with more holes than the parts bring or by further atoms leaving their sites, though most that have a milder charge's shape do count, as do most pairs with v_O at +2. Such states weren't searched in full. A state's energy is its cell's less the perfect cell's, with its electrons exchanged at the valence band's top and no reservoir for its atoms. Its nearest atoms are in Å from its middle. An atom's moment is the spin in its share of the cell, which can be a neighbour's dangling bond's. A small v is a vacancy.", "notes_with_values_in_HSE06_unless_they_name_another_method": ["Some of these results are doubtful; see the notes after them."], "band_gap_eV": {"HSE06": 5.3, "r2SCAN": 4.36}, "binding_energies": {"at_fixed_charge": [{"reaction": "Be_C(0) + N_C(+1) → Be_C–N_C(+1)", "binding_eV": {"HSE06": 2.44, "r2SCAN": 2.48, "r2SCAN_in_the_large_cell": 2.52}}, {"reaction": "Be_C(-1) + N_C(+1) → Be_C–N_C(0)", "binding_eV": {"HSE06": 3.32, "r2SCAN": 3.28, "r2SCAN_in_the_large_cell": 3.26}}, {"reaction": "Be_C(-2) + N_C(+1) → Be_C–N_C(-1)", "binding_eV": {"HSE06": 4.29, "r2SCAN": 4.22, "r2SCAN_in_the_large_cell": 4.22}}], "by_fermi_level_in_HSE06": [{"fermi_level": "the valence band's top", "reaction": "Be_C(+1) + N_C(+1) + e⁻ → Be_C–N_C(+1)", "binding_eV": {"HSE06": 2.35}}, {"fermi_level": "mid-gap", "reaction": "Be_C(-2) + N_C(+1) → Be_C–N_C(-1)", "binding_eV": {"HSE06": 4.29}}, {"fermi_level": "the conduction band's bottom", "reaction": "Be_C(-2) + N_C(-1) → Be_C–N_C(-1) + 2 e⁻", "binding_eV": {"HSE06": 1.72}}], "between_neutral_defects_in_HSE06": {"binding_eV": {"HSE06": 5.69}, "with_their_carriers_in_the_crystal": []}, "further_apart_in_r2SCAN": {"charge": -1, "about": "Some pairings beyond nearest neighbours, on the nearest pair's kinds of site, each relaxed once at its spin, with no search. A negative energy means that it's bound more strongly.", "pairings": [{"sites_apart_Å": 2.52, "energy_above_the_nearest_pair_eV": {"r2SCAN": 2.37}}, {"sites_apart_Å": 2.95, "energy_above_the_nearest_pair_eV": {"r2SCAN": 2.59}}, {"sites_apart_Å": 3.56, "energy_above_the_nearest_pair_eV": {"r2SCAN": 2.83}}]}}, "stable_charges_in_HSE06": [1, 0, -1], "charge_transition_levels": [{"transition": "(+1/0)", "above_valence_band_eV": {"HSE06": 0.19, "r2SCAN": -0.08, "r2SCAN_in_the_large_cell": -0.02}, "below_conduction_band_in_HSE06_eV": 5.12}, {"transition": "(0/-1)", "above_valence_band_eV": {"HSE06": 1.26, "r2SCAN": 0.88, "r2SCAN_in_the_large_cell": 0.89}, "below_conduction_band_in_HSE06_eV": 4.04}], "parts_alone": {"Be_C": {"stable_charges_in_HSE06": [1, 0, -1, -2], "charge_transition_levels": [{"transition": "(+1/0)", "above_valence_band_eV": {"HSE06": 0.09, "r2SCAN": -0.14, "r2SCAN_in_the_large_cell": -0.05}, "below_conduction_band_in_HSE06_eV": 5.21}, {"transition": "(0/-1)", "above_valence_band_eV": {"HSE06": 1.07, "r2SCAN": 0.73, "r2SCAN_in_the_large_cell": 0.73}, "below_conduction_band_in_HSE06_eV": 4.23}, {"transition": "(-1/-2)", "above_valence_band_eV": {"HSE06": 2.24, "r2SCAN": 1.82, "r2SCAN_in_the_large_cell": 1.84}, "below_conduction_band_in_HSE06_eV": 3.07}]}, "N_C": {"stable_charges_in_HSE06": [1, 0, -1], "charge_transition_levels": [{"transition": "(+1/0)", "above_valence_band_eV": {"HSE06": 3.44, "r2SCAN": 2.8, "r2SCAN_in_the_large_cell": 2.79}, "below_conduction_band_in_HSE06_eV": 1.87}, {"transition": "(0/-1)", "above_valence_band_eV": {"HSE06": 4.59, "r2SCAN": 4.04, "r2SCAN_in_the_large_cell": 4.01}, "below_conduction_band_in_HSE06_eV": 0.71}]}}, "states": [{"method": "HSE06, with r²SCAN's change to the finer mesh in its energy", "charge": 3, "stable_for_fermi_levels_eV": null, "net_spin_μB": 0, "structure": "One Be lies on a 4-fold site of C, with 1 N at 1.56 Å and 3 C at 1.72 to 1.81 Å. One N lies on a 4-fold site of C, with 3 C at 1.51 to 1.52 Å and 1 Be at 1.56 Å. Those two atoms are 1.56 Å apart.", "energy_eV": {"HSE06": 31.082}, "of_which_Kumagai_Oba_correction_eV": 2.048}, {"method": "HSE06, with r²SCAN's change to the finer mesh in its energy", "charge": 1, "stable_for_fermi_levels_eV": [0.0, 0.19], "net_spin_μB": 2, "structure": "One N lies on a 4-fold site of C, with 3 C at 1.51 Å and 1 Be at 1.58 Å. One Be lies on a 4-fold site of C, with 1 N at 1.58 Å and 3 C at 1.72 to 1.73 Å. Those two atoms are 1.58 Å apart. Its largest moments, in μB, are 0.32 on C, 0.29 on C, 0.29 on C and 0.26 on Be.", "energy_eV": {"HSE06": 28.978}, "of_which_Kumagai_Oba_correction_eV": 0.252, "nearest_atoms": ["N -0.45 0.45 -0.46", "Be 0.45 -0.45 0.46", "C -1.29 1.29 0.49", "C -1.29 -0.49 -1.29", "C 0.49 1.29 -1.29", "C 1.50 0.44 1.49", "C -0.44 -1.50 1.49", "C 1.50 -1.50 -0.44"], "next_state_found": {"method": "HSE06, with r²SCAN's change to the finer mesh in its energy", "higher_by_eV": {"HSE06": 0.2}, "net_spin_μB": 0, "structure": "One N lies on a 4-fold site of C, with 3 C at 1.51 to 1.52 Å and 1 Be at 1.59 Å. One Be lies on a 4-fold site of C, with 1 N at 1.59 Å and 3 C at 1.62 to 1.87 Å. Those two atoms are 1.59 Å apart."}}, {"method": "HSE06, with r²SCAN's change to the finer mesh in its energy", "charge": 0, "stable_for_fermi_levels_eV": [0.19, 1.26], "net_spin_μB": 1, "structure": "One Be lies on a 4-fold site of C, with 1 N at 1.61 Å and 3 C at 1.64 to 1.79 Å. One N lies on a 4-fold site of C, with 3 C at 1.50 to 1.51 Å and 1 Be at 1.61 Å. Those two atoms are 1.61 Å apart. Its largest moments, in μB, are 0.40 on C and 0.13 on Be.", "energy_eV": {"HSE06": 29.164}, "of_which_Kumagai_Oba_correction_eV": 0, "nearest_atoms": ["Be 0.45 -0.45 0.50", "N -0.45 0.45 -0.50", "C -1.28 -0.49 -1.32", "C 0.49 1.28 -1.32", "C -1.28 1.28 0.45", "C 1.49 0.44 1.40", "C -0.44 -1.49 1.40", "C 1.50 -1.50 -0.49"]}, {"method": "HSE06, with r²SCAN's change to the finer mesh in its energy", "charge": -1, "stable_for_fermi_levels_eV": [1.26, 5.3], "net_spin_μB": 0, "structure": "One Be lies on a 4-fold site of C, with 1 N at 1.65 Å and 3 C at 1.65 Å. One N lies on a 4-fold site of C, with 3 C at 1.50 Å and 1 Be at 1.65 Å. Those two atoms are 1.65 Å apart.", "energy_eV": {"HSE06": 30.426}, "of_which_Kumagai_Oba_correction_eV": 0.325, "nearest_atoms": ["Be -0.48 -0.48 -0.48", "N 0.48 0.48 0.48", "C 1.31 1.31 -0.46", "C 1.31 -0.46 1.31", "C -0.46 1.31 1.31", "C -1.43 0.47 -1.43", "C -1.43 -1.43 0.47", "C 0.47 -1.43 -1.43"]}, {"method": "HSE06, with r²SCAN's change to the finer mesh in its energy", "charge": -2, "stable_for_fermi_levels_eV": null, "net_spin_μB": 1, "structure": "One Be lies on a 4-fold site of C, with 1 N at 1.59 Å and 3 C at 1.65 to 1.66 Å. One N lies on a 4-fold site of C, with 2 C at 1.42 Å and 1 Be at 1.59 Å. Those two atoms are 1.59 Å apart. Its largest moments, in μB, are 0.48 on C and 0.24 on N.", "energy_eV": {"HSE06": 36.48}, "of_which_Kumagai_Oba_correction_eV": 1.265}], "search": {"charges_tried": [-3, -2, -1, 0, 1, 2, 3], "r2SCAN_relaxations_in_the_small_cell": 273, "r2SCAN_relaxations_in_the_main_cell": 18, "HSE06_relaxations": 7}, "host_crystal": {"lattice": "relaxed in r²SCAN", "primitive_cell_Å": ["0.0000 1.7800 -1.7800", "-1.7800 -1.7800 0.0000", "0.0000 1.7800 1.7800"], "atoms_Å": ["C -1.3350 0.4450 -1.3350", "C -0.4450 1.3350 1.3350"], "static_permittivity_in_r2SCAN_xx_yy_zz": [5.8, 5.8, 5.8], "supercells": {"small": {"atoms": 96, "nearest_image_Å": 8.7}, "main": {"atoms": 216, "nearest_image_Å": 10.7, "matrix": [[-3, 0, 3], [-3, 0, -3], [-3, -6, -3]], "k_point": [0.23, -0.23, -0.25]}, "large": {"atoms": 512, "nearest_image_Å": 14.2}}}, "notes_on_the_results": {"notes_with_values_in_HSE06_unless_they_name_another_method": ["Be_C(0) has another spin within 0.1 eV, so its spin is undecided."]}, "run_times": ["search of many r²SCAN relaxations, four at a time, in the small cell, 11 runs (96 atoms): 278 to 603 s each on 16 vCPUs (AMD EPYC).", "r²SCAN relaxation, in the main cell, 22 runs: 28 to 95 s each on 8 vCPUs (AMD EPYC, Intel Xeon).", "HSE06 band edges, in the primitive cell (2 atoms): 8 s on 32 vCPUs (AMD EPYC).", "r²SCAN band edges, in the primitive cell, 2 runs (2 atoms): 6 to 27 s each on 32 vCPUs (AMD EPYC).", "HSE06 relaxation, in the main cell, 8 runs: 4 to 11 s each on one H100.", "r²SCAN single point, in the main cell on 2×2×2 k-points, 19 runs: 30 to 102 s each on 16 vCPUs (AMD EPYC, Intel Xeon).", "r²SCAN single point, in the main cell, 7 runs: 20 to 66 s each on 8 vCPUs (AMD EPYC).", "r²SCAN relaxation, in the large cell: 44 s on 32 vCPUs (AMD EPYC).", "r²SCAN relaxation, in the large cell, 3 runs: 5 to 9 s each on one H100."]}